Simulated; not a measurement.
{"formula": "CeNi2Al5", "space_group": "Immm", "property": "orbital make-up of the electronic states", "method": {"name": "r²SCAN, with Löwdin's projections of the states", "program": "our DFT code", "known_error": "In our tests on 61 crystals, our DFT code and VASP agreed within 0.05 eV on a centre and 1 point on a share nine times in ten, but another choice of orbitals often changes a share by 10 to 60% of itself, and typically moves a centre by 0.1 eV, or by 0.3 for an early metal's d and 0.7 for a metal's p."}, "notes": ["Our DFT code projects the states on free atoms' orbitals, made orthogonal by Löwdin's method, and our own script averages over energy, so counts and shares are approximate.", "A shell's centre is the mean energy of the middle 80% of its filled states, over all its element's atoms, and its marks are the means around their 10% and 90% points. Its count includes its share of the bonds, so a formally empty shell has one too.", "Energies are from the Fermi level, and states are counted down to −12 eV, or −17 for Ce 5d and Al 3p. A shell may have gaps between its marks, so its centre is a mean and needn't be a level. Weight in a distant band can pull a mark far out, and the centre too.", "Densities of states are of both spins, and are converged to about 5%, except beside narrow peaks and in dips. Those at the Fermi level are averaged over about 0.1 eV, so beside a steep edge they take in its tail.", "The rest of the states lies in shells that aren't named, such as most elements' outer s, or in no orbital, as between the atoms. Most metals' empty p shells aren't projected on, so their neighbours' counts and shares take in part of that weight.", "The d shell of Ce is wide enough to take in part of the neighbours' states, so its weight in the filled states and at the Fermi level can be too high.", "These states are calculated without spin–orbit coupling, which would split Ce 4f.", "The remaining notes are on the crystal's structure and ground state.", "r²SCAN leaves the 4f electron of trivalent Ce at the Fermi level, which can make an insulator a metal. A partly filled 4f shell has several states in r²SCAN, and a calculation can end in one that is up to 0.1 eV per atom above the lowest.", "r²SCAN can give a metal moments that are too large, or that the real one lacks, and can choose the wrong order."], "values": {"filled_shells": {"Ce 5d": {"electrons_per_atom": 2.3, "centre_eV": -2.46, "lower_mark_eV": -6.0, "upper_mark_eV": -0.6}, "Ce 4f": {"electrons_per_atom": 1.1, "centre_eV": -0.48, "lower_mark_eV": -1.7, "upper_mark_eV": -0.1}, "Ni 3d": {"electrons_per_atom": 8.9, "centre_eV": -2.5, "lower_mark_eV": -3.7, "upper_mark_eV": -1.3}, "Al 3p": {"electrons_per_atom": 2.2, "centre_eV": -3.57, "lower_mark_eV": -7.6, "upper_mark_eV": -0.9}}, "states_at_the_fermi_level_per_eV_per_atom": 0.38, "mean_states_per_eV_per_atom_in_ranges_from_the_fermi_level": {"−1.5 to 0 eV": 0.57, "−0.3 to 0 eV": 0.42, "0 to 0.3 eV": 0.38, "0 to 1.5 eV": 1.11}, "shares_at_the_fermi_level_percent": {"Al 3p": 32, "Ce 4f": 23, "Ni 3d": 20, "Ce 5d": 15, "the rest": 10}, "states_at_the_fermi_level_per_eV_per_atom_of_its_element": {"Ce 5d": 0.45, "Ce 4f": 0.68, "Ni 3d": 0.3, "Al 3p": 0.19}}, "structure": {"cell": {"a": 3.983, "b": 7.007, "c": 9.531}, "sites": [["Ce", "2a", 0, 0, 0], ["Ni", "4j", 0.5, 0, 0.2614], ["Al", "2d", 0.5, 0, 0.5], ["Al", "8l", 0, 0.1893, 0.3409]], "relaxed_in": "r²SCAN", "starting_structure": "a measured one from the Crystallography Open Database"}, "ground_state": {"method": "r²SCAN", "program": "our DFT code", "energy_above_hull_meV_per_atom": 0, "magnetic_order": "antiferromagnetic"}, "notes_on_the_results": {"notes": ["Within 1.5 eV of the Fermi level the density of states, per eV and atom and averaged over about 0.1 eV, is highest (2.70) at +1.40 eV. Within 1.5 eV of the Fermi level it is lowest (0.37) at +0.25 eV."]}, "run_times": {"this_property": ["Our DFT code, r²SCAN single point with density of states (16 atoms, 10×10×10 k-mesh, 18×18×18 k-mesh for the density of states, spin-polarised): 4.4 min on 16 vCPUs (AMD EPYC)."]}}